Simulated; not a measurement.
{"formula": "ScRhTe", "space_group": "F-43m", "property": "elastic stiffness", "method": {"name": "r²SCAN, from the stresses under strains of about 1% with the atoms relaxed, at 0 K", "program": "dft", "known_error": "In our tests of r²SCAN on semiconductors and insulators without moments, the bulk modulus was typically 6% from the measured one (167 crystals), and the shear modulus 4%, mostly too high (57)."}, "notes": ["The constants are the independent ones, in Voigt's notation.", "The first three moduli are a polycrystal's, as Hill's means of Reuss's and Voigt's bounds, and they give the sound speeds and the Debye temperature. The hydrostatic bulk modulus is a single crystal's, in the limit of zero pressure. The minimum conductivity is Cahill's estimate of what vibrations alone would carry in the same solid fully disordered, at high temperature, and isn't the crystal's.", "An elastically stable crystal can still have unstable vibrations.", "The values leave out spin–orbit coupling."], "caution": "The crystal's structure or ground state is in some doubt; see the notes after the results.", "values": {"bulk_modulus_GPa": 121, "shear_modulus_GPa": 52.1, "young_modulus_GPa": 137, "poisson_ratio": 0.31, "elastically_stable": true, "elastic_constants_GPa": {"C11": 187, "C12": 87.5, "C44": 53.8}, "density_g_per_cm3": 7.4, "hydrostatic_bulk_modulus_GPa": 121, "bulk_modulus_bounds_GPa": [121, 121], "shear_modulus_bounds_GPa": [52.1, 52.1], "universal_anisotropy_index": 0.01, "bulk_over_shear_modulus": 2.31, "young_moduli_along_x_y_z_GPa": [131, 131, 131], "linear_compressibilities_along_x_y_z_per_TPa": [2.76, 2.76, 2.76], "longitudinal_sound_speed_km_per_s": 5.07, "transverse_sound_speed_km_per_s": 2.65, "mean_sound_speed_km_per_s": 2.97, "debye_temperature_K": 322, "minimum_lattice_thermal_conductivity_W_per_m_K": 0.77}, "structure": {"cell": {"a": 6.276}, "sites": [["Sc", "4a", 0, 0, 0], ["Rh", "4c", 0.25, 0.25, 0.25], ["Te", "4b", 0.5, 0.5, 0.5]], "relaxed_in": "r²SCAN", "starting_structure": "a calculated one from the Materials Project"}, "ground_state": {"method": "r²SCAN", "program": "dft", "energy_above_hull_meV_per_atom": 0, "magnetic_order": "none"}, "notes_on_the_results": {"notes": ["The remaining notes are on the crystal's structure and ground state.", "Without spin–orbit coupling, a narrow gap in r²SCAN of a compound of Sb, Te, Hg or Tl can be too wide as well as too narrow."]}, "run_times": {"this_property": ["r²SCAN relaxation in a fixed cell for the elastic constants, 2 runs (3 atoms, 1,024 k-points, 3 steps): 25 s each on 4 vCPUs (AMD EPYC)."]}}